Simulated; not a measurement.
{"formula": "Cs3CeAc3Te8", "space_group": "R-3m", "property": "relaxed structure and formation energy", "method": {"name": "r²SCAN+rVV10", "program": "dft", "known_error": "On compounds with a large volume per atom in our tests, it missed measured formation enthalpies by 0.06 eV per atom and volumes by 1.7% on average."}, "notes": ["A learned potential took the relaxation's first steps, and DFT finished it. No distortion of lower symmetry was looked for, except any that an order of spins or orbitals brings, so the crystal may be unstable against one.", "The values with spin–orbit coupling rest on a further run, with no atom moved. All the others leave it out.", "The hull is built from a list of measured and predicted phases of these elements, in the same method. Most of those were relaxed by a learned potential and then loosely by DFT, which in a few left the potential's cell as it was.", "A label such as Te1 counts that element's sites, in the structure's order.", "The formation energy is relative to bcc Cs, fcc Ce, fcc Ac and trigonal Te.", "Our list of phases has no other structure of this formula, so none was compared.", "r²SCAN leaves the 4f electron of trivalent Ce at the Fermi level, which can make an insulator a metal. A partly filled 4f shell has several states in r²SCAN, and a calculation can end in one that is up to 0.1 eV per atom above the lowest.", "Actinium has no stable isotope, so this crystal is radioactive.", "Without spin–orbit coupling, a narrow gap in r²SCAN+rVV10 of a compound of Sb, Te, Hg or Tl can be too wide as well as too narrow.", "With spin–orbit coupling a gap in r²SCAN+rVV10 is usually too narrow, so it needn't be nearer the real one than the gap without."], "caution": "Some of these results are doubtful; see the notes after them.", "values": {"formation_energy_eV_per_atom": -1.662, "energy_above_hull_meV_per_atom": 73, "cohesive_energy_eV_per_atom": 4.21, "band_gap_eV": 0.83, "gap_is_direct": true, "least_direct_gap_eV": 0.83, "density_g_per_cm3": 5.24, "volume_Å3_per_atom": 47.33, "magnetic_order": "none", "formation_energy_with_spin_orbit_eV_per_atom": -1.66, "band_gap_with_spin_orbit_eV": 0.6, "least_direct_gap_with_spin_orbit_eV": 0.63, "dimensions_of_bonding": 3, "is_polar": false, "nearest_neighbours_Å": {"Ce–Te": 3.12, "Ac–Te": 3.32, "Cs–Te": 3.82}, "neighbours": {"Cs": "6 Te (2 at 3.82 and 4 at 3.84 Å)", "Ce": "6 Te at 3.12 Å [CeTe₆ octahedron]", "Ac": "6 Te (2 at 3.32 and 4 at 3.33 Å) [AcTe₆ octahedron, angles 81 to 99°]", "Te1": "3 Ac at 3.32 Å and 3 Cs at 3.82 Å", "Te2": "1 Ce at 3.12 Å, 2 Ac at 3.33 Å and 2 Cs at 3.84 Å"}, "lowest_mixture_of_other_formulas": [{"formula": "CsAcTe2", "space_group": "R-3m", "share_of_atoms": 0.533, "formation_energy_eV_per_atom": -1.78, "structure_is_by_analogy": true}, {"formula": "CsCeTe2", "space_group": "R-3m", "share_of_atoms": 0.267, "formation_energy_eV_per_atom": -1.679, "structure_is_by_analogy": true}, {"formula": "AcTe2", "space_group": "P4bm", "share_of_atoms": 0.2, "formation_energy_eV_per_atom": -1.687, "structure_is_by_analogy": true}], "energy_above_that_mixture_meV_per_atom": 73}, "structure": {"cell": {"a": 9.546, "c": 26.988}, "sites": [["Cs", "9d", 0.5, 0, 0.5], ["Ce", "3a", 0, 0, 0], ["Ac", "9e", 0.5, 0, 0], ["Te", "6c", 0, 0, 0.2647], ["Te", "18h", 0.1567, 0.8433, 0.0646]], "relaxed_in": "r²SCAN+rVV10", "before_relaxation": {"source": "a calculated one from the Alexandria database", "space_group": "R-3m", "cell": {"a": 9.628, "c": 27.332}, "sites": [["Cs", "9d", 0.5, 0, 0.5], ["Ce", "3a", 0, 0, 0], ["Ac", "9e", 0.5, 0, 0], ["Te", "6c", 0, 0, 0.2657], ["Te", "18h", 0.1569, 0.8431, 0.0635]]}}, "notes_on_the_results": {"notes": ["Through its 6 Te, Ce shares edges with 6 Ac. Through its 6 Te, Ac shares edges with 2 Ce and 4 Ac. That count leaves out Cs.", "No moments survive from a start with parallel spins.", "The band gap is direct, at Γ. The conduction bands are as low at the zone-boundary point k = (0, 0, 1.5), to within 0.01 eV. Here k is in the reciprocal axes of the conventional cell.", "Its Ce comes out tetravalent, with no moment, which is doubtful in a compound without N, O, F or Cl: in our tests Ce was trivalent in all 30 such compounds that had a gap and a measured structure, though most of their formulas ask for that. So the real crystal, if it exists, may have moments on Ce, and then a narrower gap or none, whatever the method's usual error."]}, "run_times": {"relaxation_and_ground_state": ["The learned potential PET-MAD, first guess at the structure, which DFT may not use (15 atoms): 11 s on 4 vCPUs (AMD EPYC).", "r²SCAN+rVV10 single point, 3 runs (15 atoms): from 2.6 min (25 k-points) to 5.7 min (16 k-points, spin-polarised) on 4 vCPUs (Intel Xeon), summing to 13 min.", "r²SCAN+rVV10 relaxation, 2 runs (15 atoms): 34 s (4×4×4 k-mesh, 2 steps) and 95 s (3×3×3 k-mesh, 8 steps) on 16 vCPUs (AMD EPYC).", "r²SCAN+rVV10 single point with band energies, 2 runs (15 atoms, 50 k-points): 29 s (bands at 11 k-points) and 92 s (bands at 39 k-points) on 16 vCPUs.", "r²SCAN+rVV10+SOC single point with band energies, 2 runs (15 atoms, 25 k-points): 1.9 min (bands at 9 k-points) and 9.6 min (with a search for the band edges over many further k-points) on 16 vCPUs (AMD EPYC).", "Together these used 5.0 vCPU-hours."]}}